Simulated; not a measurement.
{"material": "amorphous SnO₂", "defect": "P in place of Sn", "method": "These results are calculated by density functional theory, in the hybrid HSE06 unless a key names another functional. The film is modelled by 6 periodic cells, with no surface, which were chosen from 8 for a low energy and a wide gap. First the learned potential PET-MAD-S 1.6 quenched them from the melt at about 60 K/ps, with springs to keep hot anions from pairing. r²SCAN then aged each by keeping whichever of over 100 local disturbances lowered it, and r²SCAN+rVV10 relaxed it to zero stress. Plain r²SCAN then relaxed its atoms once more. Each site is a random Sn atom of a cell. The film only relaxes about the defect, and isn't melted or annealed with it, so an impurity that was there during growth may be bonded otherwise. Our plane-wave PAW DFT code relaxed each charge at fixed volume and spin, first in r²SCAN (500 eV) from distorted starts and from the neighbouring charges' structures, and then in HSE06 (450 eV) from the best of those, at the k-point (¼, ¼, ¼), with Γ too for the band edges. Spin–orbit coupling and zero-point motion are left out. Charged cells have Kumagai and Oba's correction, and vertical levels that of Gake et al., both in our own code, with the film's dielectric constants from perturbation theory in r²SCAN, at Γ in one to three of its cells.", "known_error": "In our tests, mostly on vacancies, H and main-group guests in oxides and nitrides, a site's thermodynamic level in HSE06 moved by 0.05 eV in VASP at the same structures (root mean square), by 0.2 in a cell four times as large, and by 0.2 with 60% more starts, which moved a mean of six sites by 0.1. Most hardly moved, and a few by 1 eV or more. Those starts moved HSE06's vertical levels by 0.4 eV, and formation energies in both HSE06 and r²SCAN by 0.2, apart from two sites in Si₃N₄. Where we compared them, HSE06's gaps of such cells lay from about 1.5 eV under measured ones (SiO₂ and AlN) to about 1 over (Nb₂O₅), so whether a level near an edge is in a real film's gap isn't settled.", "check_against_measurements": "In HSE06, eleven vertical levels in amorphous oxides were 0.9 eV from measured absorption, photoemission and detrapping energies (root mean square), which misses our bar of 0.6, though an absorption also has the attraction that these leave out. The error in a change was 1.2 eV, against 2.1 for predicting none. HSE06's thermodynamic levels in two silicate glasses failed against redox potentials in melts: under 80% of pairs were in order, and changes were worse than predicting none. A melt compensates each charge and these cells don't, and the errors follow the defect's charge, by about 1 eV for each unit.", "definitions": "A level is the Fermi level at which two relaxed charges are equal in energy, whatever barrier lies between them. A vertical level keeps the atoms of its first charge, and has no attraction between electron and hole. Each method's edges are its own highest filled and lowest empty levels of the same cell with nothing added. They can be tail states, and they and the film's own traps can lie on the miscoordinated atoms that a fast quench leaves. U is the level at which a charge gains an electron less that at which it loses one. It is given only at sites where every carrier is on or beside the defect, and the spin on the P changes in both steps with no bond between anions made or broken, so its mean needn't be the difference of the mean levels. A carrier counts as spread if under about half of it lies in a sphere of 15 atoms' volume. So small a cell can't hold a shallow, hydrogen-like state. A state with no unpaired electron is spin-restricted. Each method has its own state of each charge, which is the lowest that it found, except that one with a spread carrier has to be 0.7 eV lower to count, and one with a carrier trapped elsewhere 0.5 eV. Charges that weren't tried can be lower, as the film itself can trap further carriers. A bond is any contact within 0.45 Å of the covalent radii's sum that no third atom bridges at over 80°. Formation energies have the Fermi level at the method's own valence edge, and exchange atoms with black P and grey Sn. They leave out what the glass itself gained, where undoing the defect shows a gain. If the P held all the change, its formal valence would be the charge plus 4. An atom's spin or share is that in its Voronoi cell.", "charges_tried": ["+1", "0", "−1"], "site": "4 of 6", "place_angstrom": [6.89, 10.73, 7.26], "bonds_of_the_Sn_that_was_there_in_r2scan": "O at 1.96, O at 2.00, O at 2.01, O at 2.07, O at 2.08 Å", "the_host_cells_atoms_by_number_of_bonds_in_r2scan": {"O": {"2": 5, "3": 63, "4": 2}, "Sn": {"5": 5, "6": 28, "7": 2}}, "structure_before_relaxing_made_from_the_r2scan_host": {"lattice_angstrom": [[11.402, 0.117, -0.238], [0.113, 10.797, -0.205], [-0.235, -0.208, 10.659]], "positions_angstrom": {"O1": [2.22, 2.74, 1.47], "O2": [10.14, 9.42, 7.21], "O3": [3.36, 10.48, 5.67], "O4": [4.82, 5.14, 2.69], "O5": [4.59, 1.64, 4.82], "O6": [10.45, 1.57, 7.45], "O7": [7.07, 0.49, 0.12], "O8": [5.17, 8.5, 3.96], "O9": [1.44, 6.41, 10.57], "O10": [8.91, 8.32, 10.08], "O11": [3.49, 7.62, 2.02], "O12": [1.9, 9.0, 4.28], "O13": [7.4, 3.14, 1.18], "O14": [3.77, 1.87, 7.65], "O15": [5.37, 4.97, 5.31], "O16": [0.15, 0.41, 1.94], "O17": [3.04, 10.52, -0.05], "O18": [6.83, 8.38, 1.45], "O19": [1.16, 1.47, 4.65], "O20": [9.75, 6.86, 6.24], "O21": [1.24, 2.93, 6.63], "O22": [5.2, -0.11, 2.29], "O23": [4.04, 1.62, 10.19], "O24": [9.22, 9.83, 1.95], "O25": [0.78, 7.86, 6.42], "O26": [7.32, 1.51, 8.49], "O27": [4.08, 4.76, 0.13], "O28": [5.25, 10.15, 8.38], "O29": [9.71, 6.1, 0.91], "O30": [0.21, 1.46, 10.11], "O31": [10.88, 10.2, 4.36], "O32": [9.63, 2.24, 1.26], "O33": [7.23, 6.4, 6.62], "O34": [8.12, 0.89, 6.21], "O35": [3.98, 7.84, 10.3], "O36": [1.44, 0.55, 8.09], "O37": [11.1, 7.4, 3.46], "O38": [4.69, 7.66, 6.62], "O39": [7.44, 8.8, 7.42], "O40": [0.36, 9.16, 9.96], "O41": [5.99, 3.77, 9.64], "O42": [0.21, 4.2, 0.44], "O43": [2.89, 9.01, 8.07], "O44": [4.55, 4.91, 7.85], "O45": [6.12, 10.11, 5.53], "O46": [9.46, 0.08, 9.95], "O47": [8.53, 8.98, 4.76], "O48": [6.99, 6.7, 4.02], "O49": [4.88, 2.65, 2.16], "O50": [3.11, 3.71, 5.02], "O51": [2.17, 5.82, 7.39], "O52": [9.02, 3.25, 9.31], "O53": [7.16, 3.84, 6.95], "O54": [2.89, 0.24, 3.04], "O55": [7.54, 0.88, 3.23], "O56": [1.36, 5.55, 2.45], "O57": [0.16, 5.04, 5.16], "O58": [2.07, 3.61, 9.36], "O59": [10.77, 6.77, 8.64], "O60": [11.27, 3.57, 2.83], "O61": [9.79, 1.86, 4.08], "O62": [2.92, 6.83, 4.86], "O63": [10.98, 4.37, 7.98], "O64": [6.67, 5.95, 1.2], "O65": [8.96, 4.8, 3.41], "O66": [6.96, 3.39, 4.07], "O67": [8.33, 5.88, 9.1], "O68": [6.23, 6.97, 9.26], "O69": [9.41, 3.76, 5.83], "O70": [1.0, 8.77, 1.81], "Sn71": [8.86, 0.12, 4.51], "Sn72": [2.14, 4.84, 0.61], "Sn73": [2.79, 1.8, 5.85], "Sn74": [1.85, 7.33, 3.16], "Sn75": [6.54, 5.22, 8.24], "Sn76": [3.58, 5.39, 6.1], "Sn77": [9.15, 7.83, 8.05], "Sn78": [2.14, 8.26, 10.86], "Sn79": [5.74, 4.19, 1.05], "Sn80": [10.49, 8.4, 5.16], "Sn81": [8.48, 2.84, 2.86], "Sn82": [4.77, 8.16, 8.59], "Sn83": [5.46, 7.08, 2.52], "Sn84": [7.95, 7.13, 0.25], "Sn85": [10.74, 5.54, 2.77], "Sn86": [0.23, 2.34, 1.35], "Sn87": [2.69, 8.52, 6.11], "Sn88": [0.23, 5.89, 7.07], "Sn89": [6.62, 8.07, 5.49], "Sn90": [11.21, 3.16, 4.88], "Sn91": [10.58, 9.77, 0.51], "Sn92": [3.67, 1.19, 1.41], "Sn93": [4.03, 3.37, 9.06], "Sn94": [10.11, 5.09, 9.69], "Sn95": [1.11, 10.56, 3.38], "Sn96": [3.26, 0.17, 8.91], "Sn97": [7.62, 4.99, 5.15], "Sn98": [8.7, 2.59, 7.31], "Sn99": [7.24, 10.33, 1.57], "Sn100": [11.01, -0.07, 8.61], "Sn101": [0.64, 2.56, 8.49], "Sn102": [4.91, 3.5, 4.0], "Sn103": [8.13, 1.72, 10.36], "Sn104": [4.68, 10.48, 4.02], "P105": [6.89, 10.73, 7.26]}}, "gap_in_hse06_ev": 2.2, "gap_in_r2scan_ev": 1.12, "levels": [{"charges": "+1/0", "above_valence_edge_in_hse06_ev": null, "below_conduction_edge_in_hse06_ev": null, "notes_on_hse06": ["Here there is no value, as a carrier is spread over the cell at charge 0."]}, {"charges": "0/−1", "above_valence_edge_in_hse06_ev": null, "below_conduction_edge_in_hse06_ev": null, "notes_on_hse06": ["Here there is no value, as a carrier is spread over the cell at charge 0 and −1."]}], "states_in_hse06": [{"charge": "+1", "unpaired_electrons": 0, "lowest_of_the_charges_tried_at_fermi_levels": "throughout the gap", "formation_energy_in_r2scan_ev": -2.97, "correction_included_in_hse06_ev": -0.08, "bonds_of_the_added_P": "O at 1.50, O at 1.51, O at 1.54, O at 1.61 Å", "unpaired_electrons_tried_in_either_method": [0], "starts": {"HSE06": 1, "r²SCAN": 6}, "largest_force_ev_per_angstrom": 0.015, "relaxed_positions_of_atoms_that_moved_over_0.15_angstrom": {"O1": [2.15, 2.69, 1.34], "O2": [10.02, 9.52, 7.11], "O4": [4.95, 5.13, 2.86], "O7": [7.03, 0.43, 0.29], "O8": [5.54, 8.82, 4.13], "O9": [1.04, 6.32, 10.46], "O10": [9.07, 8.19, 10.18], "O11": [3.86, 7.7, 2.3], "O13": [7.3, 3.05, 1.25], "O15": [5.41, 5.04, 5.46], "O18": [6.91, 8.32, 1.62], "O20": [9.71, 6.57, 5.67], "O25": [0.63, 7.86, 6.32], "O26": [6.64, 1.08, 8.48], "O28": [5.11, 9.98, 8.68], "O29": [9.98, 6.32, 1.06], "O33": [7.55, 7.17, 7.11], "O34": [7.99, 1.18, 6.18], "O35": [3.55, 7.47, 10.25], "O37": [11.29, 7.41, 3.38], "O39": [7.45, 9.44, 8.54], "O40": [0.18, 9.24, 9.9], "O44": [4.62, 4.93, 7.98], "O45": [6.26, 10.09, 6.48], "O47": [8.46, 9.11, 4.88], "O48": [7.08, 6.76, 4.32], "O49": [4.79, 2.69, 2.29], "O50": [3.24, 3.67, 5.15], "O52": [8.63, 2.96, 9.08], "O53": [7.53, 4.38, 6.94], "O56": [1.57, 5.6, 2.37], "O57": [0.37, 4.97, 5.02], "O59": [10.56, 6.98, 8.24], "O60": [11.41, 3.54, 2.75], "O63": [11.0, 4.56, 8.08], "O64": [6.81, 5.89, 1.4], "O65": [9.13, 4.81, 3.29], "O66": [7.14, 3.55, 4.18], "O67": [8.41, 5.7, 9.52], "O68": [6.17, 6.93, 9.46], "O69": [9.65, 3.8, 5.79], "O70": [1.24, 8.72, 1.75], "Sn71": [8.87, 0.27, 4.74], "Sn74": [2.08, 7.38, 3.12], "Sn75": [6.67, 5.22, 8.51], "Sn77": [8.96, 8.17, 8.14], "Sn78": [1.85, 8.33, 10.61], "Sn80": [10.4, 8.33, 4.96], "Sn82": [4.59, 7.91, 8.71], "Sn83": [5.67, 7.05, 2.77], "Sn84": [8.09, 7.06, 0.47], "Sn85": [10.96, 5.54, 2.76], "Sn88": [0.17, 5.87, 6.88], "Sn89": [6.65, 8.24, 5.69], "Sn90": [11.34, 3.11, 4.78], "Sn91": [10.41, 9.93, 0.45], "Sn94": [10.51, 5.69, 9.8], "Sn97": [8.17, 5.17, 5.1], "Sn98": [8.7, 2.68, 7.15], "Sn99": [7.23, 10.3, 1.75], "Sn100": [10.91, 0.04, 8.5], "Sn102": [5.08, 3.53, 4.18], "Sn103": [7.91, 1.66, 10.32], "Sn104": [4.51, 10.52, 3.94], "P105": [6.48, 10.44, 7.96]}}, {"charge": "0", "unpaired_electrons": 1, "carriers": "some spread over the cell", "bonds_of_the_added_P": "O at 1.50, O at 1.51, O at 1.54, O at 1.61 Å", "atoms_with_most_spin": [{"atom": "Sn87", "spin": 0.02, "from_the_added_atom_angstrom": 4.7, "bonds": "O at 2.03, O at 2.06, O at 2.06, O at 2.07, O at 2.14, O at 2.38 Å"}], "unpaired_electrons_tried_in_either_method": [1], "starts": {"HSE06": 2, "r²SCAN": 17}, "largest_force_ev_per_angstrom": 0.011, "relaxed_positions_of_atoms_that_moved_over_0.15_angstrom": {"O1": [2.15, 2.69, 1.34], "O2": [10.02, 9.52, 7.11], "O4": [4.94, 5.13, 2.86], "O7": [7.03, 0.42, 0.29], "O8": [5.53, 8.82, 4.13], "O9": [1.04, 6.31, 10.46], "O10": [9.07, 8.19, 10.18], "O11": [3.84, 7.7, 2.29], "O13": [7.3, 3.05, 1.25], "O15": [5.41, 5.03, 5.47], "O18": [6.91, 8.32, 1.62], "O20": [9.7, 6.56, 5.67], "O25": [0.63, 7.86, 6.33], "O26": [6.65, 1.08, 8.47], "O28": [5.11, 9.98, 8.68], "O29": [9.98, 6.32, 1.06], "O33": [7.54, 7.16, 7.12], "O34": [7.98, 1.17, 6.18], "O35": [3.56, 7.46, 10.26], "O37": [11.29, 7.42, 3.39], "O39": [7.46, 9.45, 8.53], "O40": [0.19, 9.23, 9.89], "O44": [4.62, 4.95, 7.98], "O45": [6.25, 10.09, 6.47], "O47": [8.45, 9.11, 4.88], "O48": [7.07, 6.75, 4.32], "O49": [4.79, 2.69, 2.29], "O50": [3.23, 3.68, 5.14], "O52": [8.64, 2.95, 9.08], "O53": [7.53, 4.37, 6.94], "O56": [1.56, 5.6, 2.37], "O57": [0.36, 4.97, 5.02], "O59": [10.56, 6.98, 8.24], "O60": [11.41, 3.54, 2.75], "O63": [10.99, 4.56, 8.08], "O64": [6.81, 5.88, 1.4], "O65": [9.13, 4.81, 3.29], "O66": [7.14, 3.55, 4.18], "O67": [8.41, 5.68, 9.52], "O68": [6.19, 6.93, 9.48], "O69": [9.65, 3.79, 5.79], "O70": [1.21, 8.72, 1.74], "Sn71": [8.87, 0.26, 4.73], "Sn74": [2.07, 7.39, 3.12], "Sn75": [6.67, 5.22, 8.5], "Sn77": [8.96, 8.16, 8.14], "Sn78": [1.86, 8.32, 10.6], "Sn80": [10.39, 8.33, 4.97], "Sn82": [4.6, 7.9, 8.72], "Sn83": [5.65, 7.05, 2.77], "Sn84": [8.09, 7.06, 0.47], "Sn85": [10.96, 5.54, 2.76], "Sn88": [0.17, 5.87, 6.88], "Sn89": [6.64, 8.23, 5.69], "Sn90": [11.34, 3.11, 4.78], "Sn91": [10.42, 9.9, 0.46], "Sn94": [10.51, 5.69, 9.8], "Sn97": [8.16, 5.17, 5.1], "Sn98": [8.7, 2.67, 7.16], "Sn99": [7.22, 10.3, 1.75], "Sn100": [10.91, 0.03, 8.49], "Sn102": [5.07, 3.53, 4.18], "Sn103": [7.92, 1.65, 10.32], "Sn104": [4.5, 10.52, 3.94], "P105": [6.48, 10.44, 7.96]}}, {"charge": "−1", "unpaired_electrons": 0, "carriers": "some spread over the cell", "bonds_of_the_added_P": "O at 1.50, O at 1.51, O at 1.54, O at 1.61 Å", "other_minima": [{"uncorrected_energy_over_this_in_hse06_ev": 0.84, "unpaired_electrons": 2}], "unpaired_electrons_tried_in_either_method": [0, 2], "starts": {"HSE06": 2, "r²SCAN": 32}, "largest_force_ev_per_angstrom": 0.035, "relaxed_positions_of_atoms_that_moved_over_0.15_angstrom": {"O2": [10.02, 9.51, 7.1], "O4": [4.94, 5.13, 2.85], "O7": [7.03, 0.42, 0.28], "O8": [5.52, 8.81, 4.12], "O9": [1.05, 6.3, 10.45], "O10": [9.08, 8.18, 10.18], "O11": [3.83, 7.7, 2.27], "O15": [5.42, 5.03, 5.47], "O18": [6.91, 8.32, 1.61], "O20": [9.71, 6.56, 5.68], "O25": [0.64, 7.86, 6.33], "O26": [6.67, 1.08, 8.46], "O28": [5.13, 9.99, 8.68], "O29": [9.98, 6.32, 1.07], "O33": [7.54, 7.15, 7.12], "O34": [7.99, 1.17, 6.17], "O35": [3.58, 7.45, 10.26], "O37": [11.29, 7.42, 3.39], "O39": [7.47, 9.45, 8.51], "O40": [0.21, 9.23, 9.87], "O44": [4.62, 4.97, 7.98], "O45": [6.26, 10.09, 6.46], "O47": [8.45, 9.1, 4.87], "O48": [7.07, 6.74, 4.31], "O49": [4.8, 2.69, 2.28], "O50": [3.23, 3.68, 5.13], "O52": [8.66, 2.94, 9.08], "O53": [7.53, 4.35, 6.94], "O56": [1.57, 5.59, 2.37], "O57": [0.36, 4.97, 5.01], "O59": [10.57, 6.97, 8.24], "O60": [11.42, 3.54, 2.75], "O63": [11.0, 4.55, 8.08], "O64": [6.81, 5.88, 1.41], "O65": [9.14, 4.8, 3.29], "O66": [7.14, 3.54, 4.17], "O67": [8.43, 5.67, 9.53], "O68": [6.21, 6.94, 9.49], "O69": [9.66, 3.78, 5.79], "O70": [1.18, 8.71, 1.72], "Sn71": [8.86, 0.26, 4.72], "Sn74": [2.06, 7.39, 3.11], "Sn75": [6.68, 5.23, 8.49], "Sn77": [8.97, 8.16, 8.13], "Sn78": [1.87, 8.31, 10.6], "Sn80": [10.4, 8.34, 4.98], "Sn82": [4.62, 7.9, 8.72], "Sn83": [5.64, 7.06, 2.76], "Sn84": [8.09, 7.05, 0.46], "Sn85": [10.96, 5.54, 2.76], "Sn88": [0.17, 5.86, 6.88], "Sn89": [6.64, 8.22, 5.68], "Sn90": [11.34, 3.11, 4.78], "Sn91": [10.46, 9.87, 0.47], "Sn94": [10.52, 5.68, 9.8], "Sn97": [8.16, 5.17, 5.1], "Sn98": [8.7, 2.66, 7.15], "Sn99": [7.23, 10.29, 1.74], "Sn100": [10.91, 0.02, 8.49], "Sn102": [5.08, 3.53, 4.17], "Sn103": [7.94, 1.64, 10.32], "Sn104": [4.51, 10.53, 3.94], "P105": [6.49, 10.44, 7.94]}}]}